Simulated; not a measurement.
{"material": "amorphous SiO₂/largely crystalline HfO₂ with an oxide layer of 75% V and 25% Lu", "family": "dipole layers between amorphous silica and largely crystalline hafnia", "design": {"dopant": "Lu", "codopant": "V", "share": 75}, "added_cations_1e14_per_cm2": {"Lu": 1.81, "V": 5.44}, "method": "Learned potentials made this structure. NEP89 quenched the two films, and PET-MAD relaxed them, and then, with every mass set to 25 u, melted the middle of the stack at 5000 K, held it at 3200 K for 4.5 ps, cooled it to 1400 K in 9 ps and then to 100 K, and relaxed it. r²SCAN at 500 eV (PAW, Γ point, dipole correction) then relaxed it for up to 12 steps, towards 0.12 eV/Å. Atoms tagged 0 stayed where the potentials put them, and those tagged 2 moved as one body. The undoped stacks' and crystalline oxides' values were calculated beforehand in the DFT code, with the same PAW files. A threshold shift is the vacuum step of a blank, which is the same stack with a layer of HfO₂, less this stack's.", "check_against_measurements": "This method missed its check: for six elements, differences between mean shifts were 0.32 V off, where 0.25 was allowed and predicting no change gives 0.44. That supports a large change's direction, and not its size. The other quantities are unchecked. No measured shift was compared for Lu. No measured shift was compared for V.", "limits": "There is no silicon channel, gate metal or fixed charge, and the layer was put at the interface by hand. The potentials have no explicit long-range electrostatics. PET-MAD's energies favour large dipoles more than r²SCAN's do, so it probably exaggerates differences between layers. The slab's free faces can set its gap. The melt's height is fixed by an assumed volume for each oxide, which the added thickness mostly repeats.", "note": "This is one small glass. Its step scatters from glass to glass by 0.6 to 1.2 V, depending on the layer, so only the mean of many is a prediction. A state's shares are as the DFT code divides it among the atoms, and another division would give other shares.", "zero_of_the_shifts": "The blank only adds HfO₂ to HfO₂, which should shift nothing, yet its vacuum step lies 0.26 ± 0.05 V from that of the stack with no layer, for an unknown cause. So the zero of these shifts is unsure by about that much, and those from the blank were mostly more negative than the measured ones. This layer's mean shift is negative from the blank and positive from the stack with no layer, so the calculation doesn't show which way it moves a threshold.", "threshold_shift_of_all_cells_V": {"mean": -0.112, "standard_error": 0.066, "cells": 127, "mean_from_the_stack_with_no_layer": 0.15}, "r2SCAN": {"vacuum_step_hafnia_less_silica_eV": -1.073, "slab_gap_eV": 1.977, "highest_filled_state_shares": {"O": 0.94, "Si": 0.0, "Hf": 0.04, "V": 0.0, "Lu": 0.02}, "lowest_empty_state_shares": {"O": 0.23, "Si": 0.0, "Hf": 0.03, "V": 0.73, "Lu": 0.0}, "threshold_shift_V": 0.075, "largest_force_left_eV_per_angstrom": 0.064, "dopants": {"Lu": {"effective_coordination_number": 6.63, "oxygen_bond_angstrom": 2.286, "share_of_its_oxygens_on_Si": 0.0, "share_of_its_oxygens_on_Hf": 1.0}, "V": {"effective_coordination_number": 4.11, "oxygen_bond_angstrom": 1.751, "share_of_its_oxygens_on_Si": 0.17, "share_of_its_oxygens_on_Hf": 0.71}}, "Si_O_Si_bridges": 46, "oxygens_on_one_Si": 4, "O_O_bonds": 0}, "structure_from_the_learned_potentials": {"cell_angstrom": [10.5, 10.5, 30.0], "elements": "O O Si Si Si Si O Si O O O Si O O O O O O O O Si Si Si Si O O O O O O O Si O O O O O O Si O Si O O O Si Si Si Si O O Si Si Si O O O Si O O O O O O Si Si Si O O O O O O Hf O O O Hf O Hf O O Hf Hf O Hf O O O O Hf O Hf Hf O O O O O O O O O O O O O O O O Hf O O Hf Hf O Hf O O O O Hf Hf Hf O Hf Hf Hf Hf O O O O O O Hf O O O O Hf Hf O O Hf O V O Lu V O O O O O Lu O O O O O O V O V O O O O V V", "tags": "01000011111001110101001001000010001001101101101111101111101100010011000011211122222122212221112211222121211111121222211212121221121122211211212111111111111111111111111111", "positions_angstrom": [[1.488, 1.186, 7.03], [3.665, 1.377, 10.072], [5.208, 3.607, 6.374], [2.001, 6.512, 8.595], [0.108, 1.765, 7.724], [2.524, 10.424, 6.804], [0.328, 3.85, 11.17], [7.898, 1.3, 11.66], [3.598, 3.355, 11.829], [3.945, 0.781, 12.562], [7.763, 0.161, 12.776], [10.142, 4.735, 8.024], [2.964, 9.984, 8.322], [9.558, 8.789, 12.245], [5.25, 9.566, 9.906], [0.378, 8.437, 15.27], [0.076, 7.246, 5.23], [5.525, 5.83, 17.6], [6.92, 10.474, 6.242], [7.464, 8.44, 13.896], [5.449, 0.636, 6.576], [6.545, 5.991, 6.515], [4.261, 4.822, 11.625], [3.738, 6.014, 6.239], [5.057, 3.62, 7.99], [6.674, 3.92, 10.042], [7.717, 6.801, 5.759], [5.443, 2.107, 5.897], [2.614, 6.814, 5.406], [1.752, 9.341, 5.872], [2.387, 7.193, 10.013], [5.653, 4.68, 9.053], [9.348, 0.839, 7.215], [1.266, 7.563, 7.598], [7.326, 8.714, 11.041], [9.539, 5.99, 7.203], [3.376, 6.123, 7.824], [3.703, 8.657, 11.96], [9.641, 4.914, 10.839], [9.103, 8.836, 6.345], [3.824, 9.772, 13.131], [0.318, 1.81, 9.33], [10.342, 3.314, 7.244], [9.453, 1.687, 11.543], [6.957, 4.033, 11.634], [9.23, 7.217, 6.159], [3.204, 1.816, 11.563], [7.987, 9.09, 12.494], [4.476, 5.178, 10.05], [9.185, 4.567, 9.321], [0.305, 2.244, 10.897], [4.172, 0.146, 9.201], [2.745, 7.389, 11.586], [8.382, 4.748, 11.842], [10.138, 6.442, 10.992], [1.406, 7.746, 12.386], [10.354, 7.395, 12.293], [7.96, 9.428, 8.439], [1.602, 1.632, 11.644], [7.351, 0.73, 10.245], [6.523, 4.466, 5.948], [3.907, 4.44, 5.811], [3.986, 0.092, 6.056], [6.925, 9.713, 9.789], [1.427, 7.761, 5.982], [8.323, 10.082, 7.013], [5.725, 4.812, 12.336], [0.46, 0.676, 15.136], [5.176, 6.732, 6.048], [1.083, 5.178, 8.635], [6.45, 5.825, 8.166], [5.37, 0.556, 8.196], [7.538, 1.499, 20.606], [0.572, 7.982, 18.841], [7.469, 4.146, 22.948], [9.051, 7.634, 16.855], [7.375, 1.57, 17.248], [5.707, 8.044, 20.79], [7.47, 7.927, 24.326], [0.474, 6.681, 22.745], [3.969, 4.152, 22.957], [5.72, 5.263, 23.231], [3.968, 7.93, 24.332], [5.883, 2.855, 17.536], [5.72, 0.019, 23.239], [0.469, 4.151, 22.957], [9.219, 1.382, 24.719], [5.626, 5.493, 21.025], [2.218, 1.386, 24.727], [3.969, 2.682, 24.35], [5.72, 1.384, 24.717], [5.374, 4.127, 18.978], [7.407, 6.785, 20.602], [8.467, 5.605, 15.44], [2.22, 9.079, 24.763], [2.219, 3.831, 24.77], [9.175, 0.245, 21.051], [7.236, 7.848, 18.715], [9.216, 3.827, 24.768], [0.472, 9.405, 22.947], [3.962, 1.433, 22.764], [1.873, 10.243, 16.982], [2.218, 6.636, 24.71], [0.709, 5.122, 19.398], [7.468, 1.429, 22.762], [5.79, 2.725, 20.437], [9.134, 7.929, 20.528], [5.757, 0.256, 21.073], [0.495, 2.683, 18.967], [4.002, 1.545, 20.603], [3.47, 7.278, 16.143], [3.957, 6.681, 22.746], [3.976, 6.807, 20.643], [0.471, 7.929, 24.332], [5.721, 9.074, 24.758], [2.219, 0.024, 23.244], [7.469, 9.401, 22.94], [8.152, 2.525, 18.878], [9.218, 5.499, 21.079], [3.968, 9.406, 22.947], [9.344, 4.088, 19.588], [0.469, 2.682, 24.351], [5.65, 9.414, 19.284], [9.22, 6.632, 24.699], [0.465, 1.324, 17.321], [9.219, 5.262, 23.231], [2.219, 5.269, 23.236], [0.464, 6.925, 20.538], [2.264, 7.959, 20.807], [5.722, 3.828, 24.769], [3.608, 5.289, 19.244], [0.368, 3.142, 16.255], [5.718, 6.634, 24.697], [0.471, 1.434, 22.764], [7.469, 2.68, 24.347], [7.447, 5.214, 19.192], [7.04, 10.482, 15.785], [9.218, 9.072, 24.757], [2.211, 0.367, 21.052], [7.564, 6.284, 17.298], [9.221, 0.018, 23.24], [5.067, 9.47, 14.134], [7.468, 6.675, 22.743], [0.382, 1.433, 20.672], [5.274, 9.184, 17.018], [4.718, 7.442, 17.095], [0.464, 0.145, 19.081], [9.25, 9.11, 18.653], [6.356, 9.074, 15.222], [9.234, 0.524, 17.232], [6.347, 7.397, 15.938], [3.353, 6.015, 12.197], [8.292, 2.908, 15.932], [9.261, 2.761, 21.071], [2.218, 9.37, 19.18], [7.192, 0.181, 18.886], [2.084, 2.956, 21.044], [0.449, 5.734, 15.847], [2.556, 9.735, 14.112], [4.045, 0.137, 19.171], [2.289, 5.465, 21.177], [2.222, 4.177, 19.848], [4.075, 7.929, 18.797], [1.356, 9.832, 15.356], [9.183, 4.769, 17.609], [7.024, 2.533, 12.204], [9.862, 6.62, 13.603], [3.524, 2.965, 19.122], [9.904, 6.868, 15.375], [9.474, 4.109, 16.072]]}, "structure_after_r2SCAN": {"cell_angstrom": [10.5, 10.5, 30.0], "elements": "O O Si Si Si Si O Si O O O Si O O O O O O O O Si Si Si Si O O O O O O O Si O O O O O O Si O Si O O O Si Si Si Si O O Si Si Si O O O Si O O O O O O Si Si Si O O O O O O Hf O O O Hf O Hf O O Hf Hf O Hf O O O O Hf O Hf Hf O O O O O O O O O O O O O O O O Hf O O Hf Hf O Hf O O O O Hf Hf Hf O Hf Hf Hf Hf O O O O O O Hf O O O O Hf Hf O O Hf O V O Lu V O O O O O Lu O O O O O O V O V O O O O V V", "tags": "01000011111001110101001001000010001001101101101111101111101100010011000011211122222122212221112211222121211111121222211212121221121122211211212111111111111111111111111111", "positions_angstrom": [[1.488, 1.186, 7.03], [3.689, 1.363, 10.1], [5.208, 3.607, 6.374], [2.001, 6.512, 8.595], [0.108, 1.765, 7.724], [2.524, 10.424, 6.804], [0.233, 3.716, 11.177], [7.881, 1.125, 11.73], [3.508, 3.36, 11.798], [3.877, 0.775, 12.616], [7.697, -0.062, 12.8], [10.142, 4.735, 8.024], [2.964, 9.984, 8.322], [9.343, 8.399, 12.57], [5.236, 9.534, 9.885], [0.236, 8.017, 15.287], [0.076, 7.246, 5.23], [5.081, 5.254, 17.392], [6.92, 10.474, 6.242], [6.96, 8.122, 13.703], [5.449, 0.636, 6.576], [6.545, 5.991, 6.515], [4.236, 4.806, 11.622], [3.738, 6.014, 6.239], [5.057, 3.62, 7.99], [6.625, 3.841, 10.04], [7.717, 6.801, 5.759], [5.443, 2.107, 5.897], [2.614, 6.814, 5.406], [1.752, 9.341, 5.872], [2.316, 7.162, 10.024], [5.653, 4.68, 9.053], [9.348, 0.839, 7.215], [1.266, 7.563, 7.598], [7.332, 8.587, 10.957], [9.539, 5.99, 7.203], [3.376, 6.123, 7.824], [3.475, 8.728, 11.846], [9.572, 4.797, 10.838], [9.103, 8.836, 6.345], [3.533, 9.762, 13.091], [0.259, 1.743, 9.333], [10.342, 3.314, 7.244], [9.449, 1.484, 11.61], [6.901, 3.888, 11.637], [9.23, 7.217, 6.159], [3.17, 1.802, 11.572], [7.796, 8.847, 12.505], [4.486, 5.186, 10.057], [9.16, 4.528, 9.295], [0.246, 2.117, 10.913], [4.172, 0.146, 9.201], [2.638, 7.355, 11.594], [8.317, 4.615, 11.834], [10.072, 6.31, 11.044], [1.3, 7.601, 12.433], [10.28, 7.098, 12.448], [7.96, 9.428, 8.439], [1.578, 1.548, 11.621], [7.331, 0.64, 10.291], [6.523, 4.466, 5.948], [3.907, 4.44, 5.811], [3.986, 0.092, 6.056], [6.912, 9.651, 9.772], [1.427, 7.761, 5.982], [8.323, 10.082, 7.013], [5.684, 4.682, 12.351], [-0.12, 0.212, 15.033], [5.176, 6.732, 6.048], [1.083, 5.178, 8.635], [6.45, 5.825, 8.166], [5.37, 0.556, 8.196], [7.021, 0.907, 20.417], [0.047, 7.483, 18.721], [6.951, 3.488, 22.747], [8.632, 7.151, 16.717], [6.857, 1.05, 17.089], [5.176, 7.418, 20.594], [6.951, 7.269, 24.126], [-0.044, 6.022, 22.544], [3.451, 3.494, 22.756], [5.202, 4.605, 23.03], [3.449, 7.272, 24.131], [5.337, 2.284, 17.375], [5.201, -0.639, 23.038], [-0.049, 3.493, 22.756], [8.701, 0.723, 24.518], [5.087, 4.849, 20.798], [1.7, 0.728, 24.526], [3.451, 2.024, 24.15], [5.201, 0.725, 24.516], [4.844, 3.542, 18.81], [6.898, 6.198, 20.425], [8.276, 5.107, 15.196], [1.701, 8.42, 24.562], [1.701, 3.173, 24.569], [8.678, -0.381, 20.78], [6.751, 7.299, 18.533], [8.697, 3.168, 24.568], [-0.046, 8.747, 22.746], [3.443, 0.775, 22.563], [1.528, 9.955, 16.778], [1.7, 5.978, 24.509], [0.165, 4.603, 19.208], [6.95, 0.77, 22.561], [5.271, 2.109, 20.254], [8.61, 7.331, 20.383], [5.254, -0.371, 20.884], [0.053, 2.212, 18.802], [3.505, 0.93, 20.419], [3.092, 6.677, 15.881], [3.439, 6.023, 22.545], [3.457, 6.18, 20.431], [-0.047, 7.27, 24.13], [5.203, 8.416, 24.558], [1.701, -0.634, 23.043], [6.951, 8.743, 22.739], [7.603, 1.992, 18.724], [8.694, 4.896, 20.907], [3.449, 8.747, 22.746], [8.82, 3.533, 19.4], [-0.049, 2.023, 24.15], [5.156, 8.813, 19.092], [8.702, 5.973, 24.498], [-0.017, 0.889, 17.133], [8.701, 4.604, 23.03], [1.701, 4.61, 23.034], [-0.05, 6.341, 20.365], [1.778, 7.336, 20.619], [5.204, 3.17, 24.568], [3.045, 4.685, 18.999], [-0.204, 2.679, 16.002], [5.199, 5.976, 24.496], [-0.047, 0.775, 22.563], [6.951, 2.021, 24.146], [6.96, 4.689, 19.016], [6.665, 9.934, 15.701], [8.7, 8.414, 24.556], [1.703, -0.269, 20.86], [7.134, 5.801, 17.112], [8.702, -0.64, 23.039], [4.601, 9.201, 14.166], [6.949, 6.017, 22.542], [-0.112, 0.867, 20.484], [4.869, 8.599, 16.861], [4.287, 6.838, 16.897], [0.026, -0.351, 18.857], [8.756, 8.658, 18.6], [5.91, 8.592, 15.12], [8.752, 0.113, 17.144], [5.939, 6.84, 15.734], [3.375, 6.037, 12.195], [7.643, 2.368, 15.668], [8.768, 2.16, 20.871], [1.732, 8.808, 19.021], [6.671, -0.377, 18.702], [1.571, 2.333, 20.853], [0.26, 5.466, 16.197], [2.143, 9.8, 13.894], [3.564, -0.456, 18.977], [1.78, 4.814, 20.97], [1.671, 3.555, 19.633], [3.573, 7.33, 18.566], [0.999, 9.532, 15.183], [8.583, 4.159, 17.405], [7.016, 2.393, 12.227], [10.03, 6.11, 13.684], [3.017, 2.355, 18.956], [9.778, 6.44, 15.45], [8.84, 3.536, 15.832]]}, "run_times": ["melt and quench of 2 cells with the learned potential PET-MAD, 64 runs (170 atoms): 2,165 to 5,495 s each on 4 vCPUs (AMD EPYC, Intel Xeon).", "r²SCAN relaxation, 128 runs (170 atoms): 115 to 897 s each on 16 vCPUs (AMD EPYC, Intel Xeon).", "HSE06 single point, 4 runs (170 atoms): 672 to 1,406 s each on 16 vCPUs (AMD EPYC, Intel Xeon)."]}